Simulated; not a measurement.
{"material": "ZrO2 with Ba on 3.12% of the cation sites and Ta on 6.25% of the cation sites, stress-free", "series": ["Fluorite oxides with 1 Ba on cation sites and 2 Ta on cation sites, in a cell of 32 formula units, stress-free: the host changes", "ZrO2 with 1 X on cation sites and 2 Ta on cation sites, in a cell of 32 formula units, stress-free: the element X changes", "ZrO2 with n Ba on cation sites and 2n Ta on cation sites, in a cell of 32 formula units, stress-free: the number n changes"], "method": "Plane-wave PAW DFT in our DFT code, with static nuclei, in a neutral periodic cell of 32 formula units, Zr29Ta2BaO64. Structures were searched with the learned potential PET-MAD, which also proposed the steps, and relaxed on r²SCAN+rVV10's forces at the k-point (¼, ¼, ¼). Values in r²SCAN, PBEsol and LDA are each relaxed again in that functional, on its own lattice, and HSE06's are single points on the r²SCAN+rVV10 structures. Energies, gaps and charges are taken on four k-points that include Γ, after a search for lower electronic states, which also tries spin in the main method, and in the others if the gap is narrow. A gap is between the last filled and the first empty level there, a defect's included. The smooth cutoff is centred at 570 eV, or 510 eV in HSE06. The cell's edges are free and its angles held. The polar phase's long axis is a, its polar and spacer layers alternate along b, and its polar axis is c. Space groups are those of the pure oxides. The starting state was tested for a plateau by relaxing its atoms further, towards 0.001 eV/Å, and then its cell if they moved, and any fall of over 0.5 meV per formula unit was kept. The reversed states and any minimum on a route weren't tested so. The cations are in one fixed quasi-random arrangement. Coordinations are Hoppe's effective ones, with their weighted bond lengths. The dopants' and vacancies' sites aren't searched again in the reversed state, so it can differ in energy. Uniform reversal is a climbing elastic band on which the rows of anions along c are held in step, as is the ions' net shift along a and b. The atoms are otherwise free. A barrier is its top over the starting state. That top wasn't tested for a second unstable direction, so a lower way may lie beside it. The polarisation is half the charge that a reversal moves along c, by Berry phases. Those phases, and the images' and the reversed state's energies, are at (¼, ¼, ¼). The steepest slope is the field along c at which the band's own path would run downhill throughout. Nothing is relaxed in a field, so it only estimates the intrinsic coercive field. Real films switch by nuclei and moving walls, at lower fields. The free path holds no atoms, and its barrier depends on the cell's size. It was searched with PET-MAD, on which its way between the saddles rests. The other methods have only the saddle that is highest in the main one.", "known_errors": ["The checks against measurements give mean differences, for r²SCAN+rVV10 unless another method is named. Our marks were set beforehand. A value's is in brackets, and changes between compositions or stresses have to be within 50% of their size, with 80% going the right way.", "The polarisation by the tetragonal route, against spontaneous ones inferred from Y-doped HfO2 films: 12% off on 3 values (mark 20%). This met our marks.", "That polarisation, against √3 times the remanent one of (111) HfO2 films with Ce, Y or Zr: 2.1 times as large on 5 values (mark 20%); the changes are 46% off; 2 of 2 go the right way. This missed our marks. A remanent value counts only the part of a film that is polar and switches.", "The steepest slope of a uniform reversal's energy against its polarisation, on the route where it's least, against the coercive fields along c of (111) HfO2 films with Ce, Y or Zr: 7.7 times as large on 5 values (mark 50%). This missed our marks. Films switch by nuclei and moving walls.", "Barriers have no measured values. Other dopants weren't checked, nor the effects of vacancies or strain.", "VASP's r²SCAN+rVV10 differs by 4% on 22 barriers (of 74 meV per formula unit on average).", "In undoped crystals, on 24 barriers (of 106 meV per formula unit on average), the differences from the RPA are 5% for r²SCAN+rVV10, 7% for r²SCAN, 5% for PBEsol, 9% for LDA and 12% for HSE06.", "The free path is searched twice, the second time harder, and the lower sound one is kept. ", "Our DFT code warns that the Berry phases' mesh is coarse, but 2×2×4 k-points changed 15 polarisations by 0.3% at most.", "Another quasi-random arrangement of the dopants changed 48 uniform barriers by 11% on average, and 37 meV per formula unit at most."], "starting_state": {"r²SCAN+rVV10": {"a_b_c_A": [5.286, 5.077, 5.1], "volume_per_cation_site_A3": 34.22, "by_element": {"Ta": {"coordination": 6.7, "bond_A": 2.05, "bader_charge_e": 3.04}, "Zr": {"coordination": 6.7, "bond_A": 2.146, "bader_charge_e": 2.69}, "Ba": {"coordination": 7.0, "bond_A": 2.497, "bader_charge_e": 1.54}, "O": {"coordination": 3.3, "bond_A": 2.138, "bader_charge_e": -1.34}}, "mean_anion_shifts_from_fluorite_A": {"tetragonal_along_a": 0.36, "polar_along_c": 0.292, "antipolar_along_c": 0.286}}, "gap_eV": {"r²SCAN+rVV10": 3.86, "HSE06": 4.97}}, "uniform_reversal": {"by the tetragonal structure": {"motion": "The threefold oxygens go back through their fluorite sites, and the same layers end polar.", "barrier_meV_per_formula_unit": {"r²SCAN+rVV10": 37.3, "r²SCAN": 34.5, "PBEsol": 36.6, "LDA": 35.1, "HSE06": 34.5}, "polarisation_uC_per_cm2": {"r²SCAN+rVV10": 53.7, "r²SCAN": 51.1, "PBEsol": 54.2, "LDA": 56.7}, "steepest_slope_as_a_field_there_and_back_MV_per_cm": {"r²SCAN+rVV10": [9.5, 9.9], "r²SCAN": [8.6, 8.6], "PBEsol": [9.5, 9.9], "LDA": [9.8, 10.5]}, "reversed_state's_energy_meV_per_formula_unit": {"r²SCAN+rVV10": -6.3, "r²SCAN": -6.2, "PBEsol": -5.7, "LDA": -6.0}, "r²SCAN+rVV10": {"band": "It began as a straight one by the undistorted tetragonal structure, since a band by way of the relaxed tetragonal minimum was higher.", "anions'_mean_travel_against_the_cations_A": 0.583, "effective_charge_of_an_anion_over_that_travel_e": -1.97, "images": {"charge_switched_uC_per_cm2": [0.0, 7.1, 13.9, 21.6, 30.3, 41.0, 54.1, 66.0, 73.4, 84.8, 93.0, 100.1, 107.3], "energy_meV_per_formula_unit": [0.0, 5.9, 19.0, 32.2, 37.4, 32.8, 29.1, 33.8, 35.8, 28.6, 13.4, -0.3, -6.3], "largest_force_left_eV_per_A": 0.04}}, "top": {"r²SCAN+rVV10": {"a_b_c_A": [5.277, 5.103, 5.108], "volume_per_cation_site_A3": 34.39, "by_element": {"Ta": {"coordination": 5.8, "bond_A": 2.01, "bader_charge_e": 3.02}, "Zr": {"coordination": 6.2, "bond_A": 2.136, "bader_charge_e": 2.69}, "Ba": {"coordination": 7.7, "bond_A": 2.521, "bader_charge_e": 1.54}, "O": {"coordination": 3.1, "bond_A": 2.128, "bader_charge_e": -1.34}}, "mean_anion_shifts_from_fluorite_A": {"tetragonal_along_a": 0.31, "polar_along_c": 0.119, "antipolar_along_c": 0.096}}, "gap_eV": {"r²SCAN+rVV10": 4.23, "HSE06": 5.36}}}, "with the layers changing roles": {"motion": "The spacer layers turn polar as the polar ones turn into spacers. Halfway is the Pbcn structure, or the tetragonal one where the antipolar shift vanishes.", "barrier_meV_per_formula_unit": {"r²SCAN+rVV10": 38.3, "r²SCAN": 34.9, "PBEsol": 38.4, "HSE06": 34.5}, "polarisation_uC_per_cm2": {"r²SCAN+rVV10": 53.4, "r²SCAN": 51.0, "PBEsol": 54.0, "LDA": 56.4}, "steepest_slope_as_a_field_there_and_back_MV_per_cm": {"r²SCAN": [8.4, 7.8], "LDA": [9.9, 10.1]}, "reversed_state's_energy_meV_per_formula_unit": {"r²SCAN+rVV10": 0.3, "r²SCAN": -0.1, "PBEsol": 0.3, "LDA": 0.7}, "no_field": "In r²SCAN+rVV10 and PBEsol the band takes another way, or is too irregular for one.", "antipolar_shift_near_halfway_A": {"r²SCAN+rVV10": 0.02, "r²SCAN": 0.02, "PBEsol": 0.01, "LDA": 0.01}, "r²SCAN+rVV10": {"anions'_mean_travel_against_the_cations_A": 0.579, "effective_charge_of_an_anion_over_that_travel_e": -1.97, "images": {"charge_switched_uC_per_cm2": [0.0, 6.1, 12.4, 18.7, 30.0, 38.8, 52.1, 67.4, 75.3, 85.6, 89.3, 94.6, 97.9, 102.6, 106.2, 102.9, 106.8], "energy_meV_per_formula_unit": [0.0, 4.7, 15.7, 27.9, 37.8, 34.9, 29.1, 36.1, 38.5, 31.8, 25.7, 15.6, 9.3, 2.9, 0.4, 2.4, 0.3], "largest_force_left_eV_per_A": 0.07}}, "top": {"r²SCAN+rVV10": {"a_b_c_A": [5.291, 5.109, 5.103], "volume_per_cation_site_A3": 34.49, "by_element": {"Ta": {"coordination": 5.1, "bond_A": 1.975, "bader_charge_e": 3.01}, "Zr": {"coordination": 6.2, "bond_A": 2.134, "bader_charge_e": 2.69}, "Ba": {"coordination": 7.7, "bond_A": 2.526, "bader_charge_e": 1.54}, "O": {"coordination": 3.0, "bond_A": 2.124, "bader_charge_e": -1.34}}, "mean_anion_shifts_from_fluorite_A": {"tetragonal_along_a": 0.316, "polar_along_c": -0.11, "antipolar_along_c": 0.101}}, "gap_eV": {"r²SCAN+rVV10": 4.29, "HSE06": 5.42}}}, "across the cation planes": {"motion": "The threefold oxygens go on through a plane of cations, by the Pbcm structure. That moves charge the opposite way to the other two routes.", "barrier_meV_per_formula_unit": {"r²SCAN+rVV10": 117.6, "r²SCAN": 127.9, "PBEsol": 119.1, "LDA": 117.3, "HSE06": 146.3}, "polarisation_uC_per_cm2": {"r²SCAN+rVV10": 66.0, "r²SCAN": 67.8, "PBEsol": 66.0, "LDA": 65.5}, "steepest_slope_as_a_field_there_and_back_MV_per_cm": {"r²SCAN+rVV10": [13.9, 14.4], "r²SCAN": [14.5, 15.3], "PBEsol": [14.7, 15.1], "LDA": [15.5, 15.2]}, "reversed_state's_energy_meV_per_formula_unit": {"r²SCAN+rVV10": 0.3, "r²SCAN": -0.2, "PBEsol": 0.3, "LDA": 0.7}, "r²SCAN+rVV10": {"anions'_mean_travel_against_the_cations_A": 0.696, "effective_charge_of_an_anion_over_that_travel_e": -2.03, "images": {"charge_switched_uC_per_cm2": [0.0, 8.4, 19.8, 33.6, 49.4, 67.5, 85.8, 101.7, 114.4, 124.3, 132.0], "energy_meV_per_formula_unit": [0.0, 7.7, 35.2, 74.9, 106.0, 117.8, 103.9, 70.7, 33.3, 7.7, 0.3], "largest_force_left_eV_per_A": 0.04}}, "top": {"r²SCAN+rVV10": {"a_b_c_A": [5.309, 4.991, 5.066], "volume_per_cation_site_A3": 33.56, "by_element": {"Ta": {"coordination": 5.8, "bond_A": 1.998, "bader_charge_e": 3.01}, "Zr": {"coordination": 6.3, "bond_A": 2.135, "bader_charge_e": 2.67}, "Ba": {"coordination": 7.1, "bond_A": 2.536, "bader_charge_e": 1.53}, "O": {"coordination": 3.0, "bond_A": 2.114, "bader_charge_e": -1.33}}, "mean_anion_shifts_from_fluorite_A": {"tetragonal_along_a": 0.369, "polar_along_c": 0.646, "antipolar_along_c": 0.644}}, "gap_eV": {"r²SCAN+rVV10": 3.91, "HSE06": 4.95}}}}, "easiest_uniform_route": {"r²SCAN+rVV10": "by the tetragonal structure or with the layers changing roles (within 2 meV)", "r²SCAN": "by the tetragonal structure or with the layers changing roles (within 2 meV)", "PBEsol": "by the tetragonal structure or with the layers changing roles (within 2 meV)", "LDA": "by the tetragonal structure", "HSE06": "by the tetragonal structure or with the layers changing roles (within 2 meV)"}, "lowest_free_path_found": {"search": "PET-MAD relaxed 14 paths, towards 3 reversed states. The one that was kept, by its r²SCAN+rVV10 top, began as the route with the layers changing roles, taken as a moving front. It has 2 high summits in PET-MAD, of which r²SCAN+rVV10 refined 1.", "barrier_meV_per_formula_unit": {"r²SCAN+rVV10": 32.6, "r²SCAN": 28.3, "PBEsol": 32.3, "LDA": 29.9, "HSE06": 29.1}, "r²SCAN+rVV10": {"barrier_eV_per_cell": 1.04, "barrier_over_the_lowest_uniform_one": 0.87, "rows_of_oxygen_at_the_top": {"under a fifth of the way": 8, "on their way": 6, "over four fifths of the way": 2}}, "top": {"r²SCAN+rVV10": {"a_b_c_A": [5.282, 5.104, 5.108], "volume_per_cation_site_A3": 34.43, "by_element": {"Ta": {"coordination": 5.7, "bond_A": 1.999, "bader_charge_e": 3.02}, "Zr": {"coordination": 6.3, "bond_A": 2.137, "bader_charge_e": 2.69}, "Ba": {"coordination": 7.8, "bond_A": 2.526, "bader_charge_e": 1.54}, "O": {"coordination": 3.1, "bond_A": 2.129, "bader_charge_e": -1.34}}, "mean_anion_shifts_from_fluorite_A": {"tetragonal_along_a": 0.311, "polar_along_c": 0.096, "antipolar_along_c": 0.087}}, "gap_eV": {"r²SCAN+rVV10": 4.28, "HSE06": 5.42}}}, "changes": {"from": "ZrO2, stress-free", "the barrier to uniform reversal by the tetragonal structure, in meV per formula unit": {"r²SCAN+rVV10": -4.9, "r²SCAN": -6.3, "PBEsol": -4.9, "LDA": -3.9, "HSE06": -6.6, "methods_agree_on_the_sign": "yes"}, "the barrier to uniform reversal with the layers changing roles, in meV per formula unit": "Not compared, as the two cases' bands pass by different structures halfway.", "the barrier to uniform reversal across the cation planes, in meV per formula unit": {"r²SCAN+rVV10": -11.5, "r²SCAN": -14.5, "PBEsol": -15.7, "LDA": -13.4, "HSE06": -17.5, "methods_agree_on_the_sign": "yes"}, "the barrier on the lowest free path found, in meV per formula unit": {"r²SCAN+rVV10": -9.6, "r²SCAN": -12.5, "PBEsol": -9.3, "LDA": -8.4, "HSE06": -11.8, "methods_agree_on_the_sign": "yes", "note": "The two paths lead to different reversed states, by different routes, which the methods can rank differently. The two paths differ in kind, as only one has its rows in step at its top."}, "the polarisation that reverses by the tetragonal structure, in μC/cm²": {"r²SCAN+rVV10": 0.0, "r²SCAN": -0.6, "PBEsol": -0.3, "LDA": 0.3, "methods_agree_on_the_sign": "too close to tell"}, "the polarisation that reverses across the cation planes, in μC/cm²": {"r²SCAN+rVV10": -0.5, "r²SCAN": 0.0, "PBEsol": -0.2, "LDA": -0.6, "methods_agree_on_the_sign": "too close to tell"}}, "r²SCAN+rVV10_structure_at_the_top_by_the_tetragonal_structure": {"cell_A": [[10.554, 0.0, 0.0], [0.0, 10.206, 0.0], [0.0, 0.0, 10.216]], "fractional_positions": {"Ta": "0.0120 0.0049 0.0113; 0.5104 0.5124 0.5048", "Zr": "0.0024 0.0015 0.5111; 0.9920 0.2473 0.2648; 0.9858 0.2493 0.7628; 0.0078 0.5058 0.0095; 0.0010 0.5017 0.5142; 0.9897 0.7437 0.2578; 0.9947 0.7451 0.7598; 0.2469 0.0024 0.2651; 0.2457 0.0019 0.7605; 0.2555 0.2484 0.0114; 0.2504 0.2414 0.5152; 0.2440 0.4996 0.7643; 0.2570 0.7465 0.0103; 0.2480 0.7516 0.5131; 0.5104 0.0034 0.0065; 0.5082 0.0048 0.5113; 0.4963 0.2404 0.2551; 0.4872 0.2516 0.7577; 0.5073 0.4967 0.0160; 0.4928 0.7546 0.2620; 0.4907 0.7413 0.7614; 0.7458 0.9976 0.2624; 0.7398 0.0079 0.7583; 0.7550 0.2487 0.0096; 0.7531 0.2488 0.5079; 0.7478 0.4984 0.2623; 0.7402 0.5062 0.7624; 0.7508 0.7441 0.0147; 0.7583 0.7502 0.5111", "Ba": "0.2487 0.5005 0.2673", "O": "0.1539 0.1282 0.1349; 0.1009 0.1218 0.3865; 0.1413 0.1320 0.6437; 0.0950 0.1303 0.8930; 0.0792 0.3722 0.1441; 0.1343 0.3677 0.4310; 0.0736 0.4004 0.6770; 0.1626 0.3901 0.9136; 0.1250 0.6538 0.1264; 0.0922 0.6411 0.4025; 0.1499 0.6334 0.6417; 0.1028 0.6313 0.8832; 0.0763 0.9016 0.1554; 0.1560 0.8847 0.4030; 0.0909 0.8858 0.6540; 0.1663 0.8970 0.9130; 0.4039 0.1000 0.1439; 0.3523 0.1364 0.3815; 0.3937 0.1082 0.6384; 0.3508 0.1229 0.8870; 0.3685 0.3453 0.1354; 0.4183 0.3754 0.4199; 0.3223 0.3441 0.6670; 0.4093 0.3754 0.8934; 0.4083 0.6311 0.1239; 0.3783 0.6413 0.4107; 0.4046 0.5952 0.6440; 0.3496 0.6271 0.8804; 0.3292 0.8533 0.1635; 0.4039 0.8865 0.3967; 0.3374 0.8524 0.6605; 0.4153 0.8656 0.9048; 0.6506 0.1308 0.1396; 0.6059 0.1315 0.3892; 0.6430 0.1382 0.6384; 0.6010 0.1340 0.8857; 0.5985 0.3865 0.1579; 0.6572 0.3948 0.4146; 0.5754 0.3969 0.6513; 0.6588 0.3851 0.9019; 0.6493 0.6304 0.1419; 0.6069 0.6283 0.3879; 0.6451 0.6337 0.6350; 0.6021 0.6303 0.8890; 0.5895 0.8868 0.1519; 0.6549 0.8819 0.4020; 0.5877 0.8886 0.6558; 0.6694 0.8892 0.9060; 0.9053 0.1042 0.1350; 0.8513 0.1213 0.3863; 0.8923 0.1201 0.6374; 0.8517 0.1161 0.8905; 0.8346 0.3462 0.1623; 0.8985 0.3702 0.3999; 0.8301 0.3636 0.6557; 0.9054 0.3651 0.9073; 0.8915 0.6041 0.1418; 0.8514 0.6235 0.3884; 0.8935 0.6213 0.6397; 0.8522 0.6244 0.8868; 0.8328 0.8501 0.1616; 0.9042 0.8698 0.4023; 0.8402 0.8662 0.6570; 0.9259 0.8693 0.9158"}}, "run_times": ["tighter r²SCAN+rVV10 relaxations of the phases in our DFT code, 12 runs (96 atoms): 50 to 81 s each on 8 vCPUs (AMD EPYC 9755).", "one route's r²SCAN+rVV10 relaxations and elastic bands in our DFT code, with starts and steps from PET-MAD, 4 runs (96 atoms): 734 to 1,789 s each on 8 vCPUs (AMD EPYC 9755, Intel Xeon).", "a search for paths with PET-MAD, and its r²SCAN+rVV10 saddles in our DFT code, 2 runs (96 atoms): 1,046 to 1,512 s each on 16 vCPUs (AMD EPYC).", "r²SCAN+rVV10 single points in our DFT code, with a search for lower electronic states and Bader charges (96 atoms): 1,064 s on 8 vCPUs (AMD EPYC).", "the phases, bands and saddle relaxed again in r²SCAN, in our DFT code, with steps from PET-MAD (96 atoms): 1,368 s on 8 vCPUs (AMD EPYC).", "tighter r²SCAN relaxations of the phases in our DFT code (96 atoms): 362 s on 8 vCPUs (AMD EPYC 9755).", "r²SCAN single points in our DFT code, with a search for lower electronic states (96 atoms): 824 s on 8 vCPUs (AMD EPYC 9755).", "the phases, bands and saddle relaxed again in PBEsol, in our DFT code, with steps from PET-MAD (96 atoms): 933 s on 8 vCPUs (AMD EPYC).", "tighter PBEsol relaxations of the phases in our DFT code (96 atoms): 139 s on 8 vCPUs (AMD EPYC).", "PBEsol single points in our DFT code, with a search for lower electronic states (96 atoms): 197 s on 8 vCPUs (AMD EPYC 9755).", "the phases, bands and saddle relaxed again in LDA, in our DFT code, with steps from PET-MAD (96 atoms): 1,164 s on 8 vCPUs (AMD EPYC).", "tighter LDA relaxations of the phases in our DFT code (96 atoms): 203 s on 8 vCPUs (AMD EPYC 9755).", "LDA single points in our DFT code, with a search for lower electronic states (96 atoms): 256 s on 8 vCPUs (AMD EPYC 9755).", "HSE06 single points in our DFT code, with a search for lower electronic states (96 atoms): 60 s on one H100.", "r²SCAN+rVV10 single points in our DFT code, with a search for lower electronic states and Berry phases (96 atoms): 1,560 s on 8 vCPUs (AMD EPYC).", "r²SCAN single points in our DFT code, with a search for lower electronic states and Berry phases (96 atoms): 1,407 s on 8 vCPUs (AMD EPYC).", "PBEsol single points in our DFT code, with a search for lower electronic states and Berry phases (96 atoms): 671 s on 8 vCPUs (AMD EPYC 9755).", "LDA single points in our DFT code, with a search for lower electronic states and Berry phases (96 atoms): 618 s on 8 vCPUs (AMD EPYC 9755).", "r²SCAN+rVV10 single points in our DFT code, with a search for lower electronic states, 2 runs (96 atoms): 186 to 197 s each on 8 vCPUs (AMD EPYC 9755)."]}